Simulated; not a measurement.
{"formula": "Na3Sm2TmS6", "space_group": "C2/m", "property": "relaxed structure and formation energy", "method": {"name": "r²SCAN", "program": "our DFT code", "known_error": "On compounds of trivalent lanthanides with 4f in the core in our tests, it missed measured volumes by 1.5% and five formation enthalpies by 0.1 eV per atom on average. Its competing phases and elements may have used any of our builds. Put on one zero, their energies agreed within 0.13 meV per atom in nine of ten, but about one magnetic run in fifty ended in another state."}, "notes": ["A learned potential took the relaxation's first steps, and DFT finished it. No distortion of lower symmetry was looked for, except any that an order of spins or orbitals brings, so the crystal may be unstable against one.", "The hull is built from a list of measured and predicted phases of these elements, in the same method. Most of those were relaxed by a learned potential and then loosely by DFT, which in a few left the potential's cell as it was.", "A label such as Na1 counts that element's sites, in the structure's order.", "The formation energy is relative to bcc Na, rhombohedral Sm, hcp Tm (taken without spin, though weak 5d moments would lower that metal by about 25 meV per atom in r²SCAN with 4f frozen) and orthorhombic S₈.", "Our list of phases has no other structure of this formula, so none was compared.", "Sm and Tm are calculated as trivalent, with their 4f electrons held in the core, so those moments and levels are left out. Their PAW files are pslibrary's, regenerated with an added f projector that was set by agreement with VASP.", "Holding 4f in the core leaves false steps in formation energy from one lanthanide to the next. The energy above the hull mostly cancels these steps. A frozen 4f shell overstates the lanthanides' contraction. In our r²SCAN tests against measured cells, insulators' volumes were typically 2% too large with Pr or Nd and 1 to 2% too small with Dy to Tm, against 0.5% too large with Y, La or Lu. Sm's empty 4f level may really lie below the conduction band, and narrow the gap. Tm's empty 4f level may really lie below the conduction band, and narrow the gap.", "The gap in r²SCAN is usually too narrow, unless a real 4f level lies inside it."], "structure": {"cell": {"a": 6.951, "b": 12.044, "c": 7.02, "beta": 109.29}, "sites": [["Na", "2a", 0, 0, 0], ["Na", "4g", 0, 0.3334, 0], ["Sm", "4h", 0, 0.1665, 0.5], ["Tm", "2d", 0, 0.5, 0.5], ["S", "4i", 0.2521, 0, 0.7294], ["S", "8j", 0.239, 0.3377, 0.7304]], "relaxed_in": "r²SCAN", "before_relaxation": {"source": "a calculated one from the Alexandria database", "space_group": "C2/m", "cell": {"a": 6.979, "b": 12.088, "c": 7.083, "beta": 109.19}, "sites": [["Na", "2a", 0, 0, 0], ["Na", "4g", 0, 0.3332, 0], ["Sm", "4h", 0, 0.1666, 0.5], ["Tm", "2d", 0, 0.5, 0.5], ["S", "4i", 0.2513, 0, 0.7277], ["S", "8j", 0.2387, 0.3376, 0.7288]]}}, "values": {"formation_energy_eV_per_atom": -2.122, "energy_above_hull_meV_per_atom": 4, "band_gap_eV": 2.62, "gap_is_direct": false, "least_direct_gap_eV": 2.93, "density_g_per_cm3": 4.38, "volume_Å3_per_atom": 23.11, "magnetic_order_without_4f_moments": "none", "dimensions_of_bonding": 3, "is_polar": false, "nearest_neighbours_Å": {"Tm–S": 2.72, "Sm–S": 2.8, "Na–S": 2.9}, "neighbours": {"Na1": "6 S (4 at 2.90 and 2 at 2.98 Å) [NaS₆ octahedron, angles 85 to 95°]", "Na2": "6 S (2 at 2.90, 2 at 2.91 and 2 at 2.97 Å) [NaS₆ octahedron, angles 85 to 94°]", "Sm": "6 S at 2.80 Å [SmS₆ octahedron, angles 85 to 93°]", "Tm": "6 S at 2.72 Å [TmS₆ octahedron]", "S1": "1 Tm at 2.72 Å, 2 Sm at 2.80 Å and 3 Na (2 at 2.91 and 1 at 2.98 Å)", "S2": "1 Tm at 2.72 Å, 2 Sm at 2.80 Å and 3 Na (2 at 2.90 and 1 at 2.97 Å)"}, "lowest_mixture_of_other_formulas": [{"formula": "NaSmS2", "space_group": "R-3m", "share_of_atoms": 0.667, "formation_energy_eV_per_atom": -2.111, "structure_is_from": "the Materials Project"}, {"formula": "NaTmS2", "space_group": "R-3m", "share_of_atoms": 0.333, "formation_energy_eV_per_atom": -2.156, "structure_is_from": "the Materials Project"}], "energy_above_that_mixture_meV_per_atom": 4}, "notes_on_the_results": {"notes": ["Through its 6 S, each Na shares edges with 6 Na, 4 Sm and 2 Tm, and corners with 4 Sm and 2 Tm. Through its 6 S, Sm shares edges with 6 Na, 3 Sm and 3 Tm, and corners with 6 Na. Through its 6 S, Tm shares edges with 6 Na and 6 Sm, and corners with 6 Na.", "No moments survive from a start with parallel spins.", "The band gap is indirect, from Γ to the zone-boundary point k = (0.5, 0.5, −0.5). The least direct gap lies at the zone-boundary point k = (0.5, 0.5, −0.5). Here k is in the reciprocal axes of the conventional cell."]}, "run_times": {"relaxation_and_ground_state": ["The learned potential PET-OMat, first guess at the structure, which DFT may not use (12 atoms): 13 s on 4 vCPUs (AMD EPYC).", "Our DFT code, r²SCAN single point, 2 runs (12 atoms): 18 s (32 k-points, spin-polarised) and 31 s (135 k-points) on 4 vCPUs (Intel Xeon).", "Our DFT code, r²SCAN relaxation (12 atoms, 32 k-points, 5 steps): 21 s on 4 vCPUs (Intel Xeon).", "Our DFT code, r²SCAN single point with band energies (12 atoms, 36 k-points, bands at 65 k-points): 12 s on 16 vCPUs (Intel Xeon).", "Our DFT code, r²SCAN single point with band energies, 2 runs (12 atoms, 36 k-points): 12 s (bands at 8 k-points) and 13 s (bands at 18 k-points) on 4 vCPUs (Intel Xeon).", "Together these used 10 vCPU-minutes."]}}